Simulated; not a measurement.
{"series": "On fluorinated monoclinic ZrO₂(-111), with 18.0 F per nm², one Zr atom takes 3 of an anionic ligand in exchange for the surface's halide", "what_changes": "the ligand", "about": "These values are gathered from the members' own records, and the series may have further members that aren't given here. A pair of members is compared in the methods that have both. The methods disagree on it if two put it in opposite orders, each by more than any stated margin, and it's otherwise too close to tell if one is within that margin. Signs are counted likewise. A percentage is null where the mean size is within the margin. Agreement between methods doesn't show that they're right.", "quantities": [{"quantity": "the energy to take up the last ligand from its acid, in eV", "methods_and_checks": ["A model of a step in thermal atomic layer etching. Materials and reagents are varied systematically, so this pair needn't be a known or workable etch. Each value is the energy of its equation's right side less the left, so a large positive one is a very unfavourable step. What isn't in square brackets is a gas. Each gas is the one written molecule, though some would condense or form dimers, as those of Al and Ga do strongly. Plane-wave PAW DFT, with no zero-point terms. Learned potentials proposed the structures, r²SCAN+rVV10 converged them, and any other method is a single point on those. RPBE has no dispersion term, so can put a state that dispersion binds, as it does a large adsorbed molecule, far too high. This sort missed our check against the temperatures at which chlorosilanes and TiCl₄ begin to etch fluoride powders, which tests only an order. Over 17 cases, the energy of an atom's whole removal from one flat face in r²SCAN+rVV10 put 28 of 38 like pairs (74%) in the measured order, where the mark was 75% and chance gives 50%. Those cases rest on seven slabs, and no other ligand or sort of surface was tested. With two or more ligands on the atom, one search alone can miss a far lower form. "], "members": [{"member": "Br", "note": "[Zr with 2 Br] + HBr → [Zr with 3 Br] + HF. It starts from a rebuilt surface, 0.85 eV below the prepared one in r²SCAN+rVV10, in which the Zr atom has already come out onto the surface, 6.4 Å from its site, and has 6 F as neighbours. An O and an F have also traded sites 8 Å from that atom, which gives 0.2 eV of that gain. The whole face can rebuild to a lower form. Its own record lists a doubt.", "r²SCAN+rVV10": 0.24, "HSE06-D3(BJ)": 0.11, "rev-vdW-DF2": 0.26, "RPBE": 0.35, "ωB97M-V": 0.27}, {"member": "CF₃COO", "note": "[Zr with 2 CF₃COO] + CF₃COOH → [Zr with 3 CF₃COO] + HF. It starts from a rebuilt surface, 0.85 eV below the prepared one in r²SCAN+rVV10, in which the Zr atom has already come out onto the surface, 6.4 Å from its site, and has 6 F as neighbours. An O and an F have also traded sites 8 Å from that atom, which gives 0.2 eV of that gain. With 2 CF₃COO, 1 of the surface's own O has changed site. That state's energy includes this, on which the methods can differ much. With 2 CF₃COO, the Zr atom has moved 6.0 Å from its place in the rebuilt surface. With 3 CF₃COO, 1 of the surface's own O has changed site. That state's energy includes this, on which the methods can differ much. With 3 CF₃COO, the Zr atom has moved 5.8 Å from its place in the rebuilt surface. The whole face can rebuild to a lower form. Its own record lists a doubt.", "r²SCAN+rVV10": -0.33, "HSE06-D3(BJ)": -0.08, "rev-vdW-DF2": -0.12, "ωB97M-V": -0.39}, {"member": "CH₃", "note": "[Zr with 2 CH₃] + CH₄ → [Zr with 3 CH₃] + HF. It starts from a rebuilt surface, 0.85 eV below the prepared one in r²SCAN+rVV10, in which the Zr atom has already come out onto the surface, 6.4 Å from its site, and has 6 F as neighbours. An O and an F have also traded sites 8 Å from that atom, which gives 0.2 eV of that gain. With 2 CH₃, a form with a ligand on a neighbouring atom may lie lower. With 2 CH₃, 1 of the surface's own O has changed site. That state's energy includes this, on which the methods can differ much. With 2 CH₃, the Zr atom has moved 6.4 Å from its place in the rebuilt surface. With 3 CH₃, a form with a ligand on a neighbouring atom may lie lower. With 3 CH₃, 1 of the surface's own O has changed site. That state's energy includes this, on which the methods can differ much. With 3 CH₃, the Zr atom has moved 6.4 Å from its place in the rebuilt surface. The whole face can rebuild to a lower form. Its own record lists a doubt.", "r²SCAN+rVV10": 2.63, "HSE06-D3(BJ)": 2.43, "rev-vdW-DF2": 2.52, "ωB97M-V": 2.55}, {"member": "CH₃COO", "note": "[Zr with 2 CH₃COO] + CH₃COOH → [Zr with 3 CH₃COO] + HF. It starts from a rebuilt surface, 0.85 eV below the prepared one in r²SCAN+rVV10, in which the Zr atom has already come out onto the surface, 6.4 Å from its site, and has 6 F as neighbours. An O and an F have also traded sites 8 Å from that atom, which gives 0.2 eV of that gain. With 2 CH₃COO, 2 of the surface's own O have changed site. That state's energy includes this, on which the methods can differ much. With 2 CH₃COO, the Zr atom has sunk back towards the slab, which undoes part of the rebuilding. With 3 CH₃COO, 1 of the surface's own O has changed site. That state's energy includes this, on which the methods can differ much. With 3 CH₃COO, the Zr atom has moved 5.7 Å from its place in the rebuilt surface. The whole face can rebuild to a lower form. Its own record lists a doubt.", "r²SCAN+rVV10": -0.39, "HSE06-D3(BJ)": -0.5, "rev-vdW-DF2": -0.43, "RPBE": -0.09, "ωB97M-V": -0.52}, {"member": "Cl", "note": "[Zr with 2 Cl] + HCl → [Zr with 3 Cl] + HF. It starts from a rebuilt surface, 0.85 eV below the prepared one in r²SCAN+rVV10, in which the Zr atom has already come out onto the surface, 6.4 Å from its site, and has 6 F as neighbours. An O and an F have also traded sites 8 Å from that atom, which gives 0.2 eV of that gain. The whole face can rebuild to a lower form. Its own record lists a doubt.", "r²SCAN+rVV10": 0.26, "HSE06-D3(BJ)": 0.16, "rev-vdW-DF2": 0.27, "RPBE": 0.34, "ωB97M-V": 0.27}, {"member": "C₂H₅", "note": "[Zr with 2 C₂H₅] + C₂H₆ → [Zr with 3 C₂H₅] + HF. It starts from a rebuilt surface, 0.85 eV below the prepared one in r²SCAN+rVV10, in which the Zr atom has already come out onto the surface, 6.4 Å from its site, and has 6 F as neighbours. An O and an F have also traded sites 8 Å from that atom, which gives 0.2 eV of that gain. With 2 C₂H₅, a form with a ligand on a neighbouring atom may lie lower. With 2 C₂H₅, 1 of the surface's own O has changed site. That state's energy includes this, on which the methods can differ much. With 2 C₂H₅, the Zr atom has moved 6.5 Å from its place in the rebuilt surface. With 3 C₂H₅, a form with a ligand on a neighbouring atom may lie lower. With 3 C₂H₅, 1 of the surface's own O has changed site. That state's energy includes this, on which the methods can differ much. With 3 C₂H₅, the Zr atom has moved 6.4 Å from its place in the rebuilt surface. The whole face can rebuild to a lower form. Its own record lists a doubt.", "r²SCAN+rVV10": 2.68, "HSE06-D3(BJ)": 2.47, "rev-vdW-DF2": 2.58, "ωB97M-V": 2.63}, {"member": "H", "note": "[Zr with 2 H] + H₂ → [Zr with 3 H] + HF. It starts from a rebuilt surface, 0.85 eV below the prepared one in r²SCAN+rVV10, in which the Zr atom has already come out onto the surface, 6.4 Å from its site, and has 6 F as neighbours. An O and an F have also traded sites 8 Å from that atom, which gives 0.2 eV of that gain. With 2 H, a form with a ligand on a neighbouring atom may lie lower. With 2 H, 1 of the surface's own O has changed site. That state's energy includes this, on which the methods can differ much. With 2 H, the Zr atom has sunk back towards the slab, which undoes part of the rebuilding. With 3 H, a form with a ligand on a neighbouring atom may lie lower. With 3 H, 1 H lies under the surface, and no way there was calculated. So that state's energy isn't that of binding on top. With 3 H, 2 of the surface's own O have changed site. That state's energy includes this, on which the methods can differ much. With 3 H, the Zr atom has sunk back towards the slab, which undoes part of the rebuilding. The whole face can rebuild to a lower form. Its own record lists a doubt.", "r²SCAN+rVV10": 2.13, "HSE06-D3(BJ)": 1.79, "rev-vdW-DF2": 1.96, "RPBE": 1.68, "ωB97M-V": 2.05}, {"member": "HCOO", "note": "[Zr with 2 HCOO] + HCOOH → [Zr with 3 HCOO] + HF. It starts from a rebuilt surface, 0.85 eV below the prepared one in r²SCAN+rVV10, in which the Zr atom has already come out onto the surface, 6.4 Å from its site, and has 6 F as neighbours. An O and an F have also traded sites 8 Å from that atom, which gives 0.2 eV of that gain. With 2 HCOO, 2 of the surface's own O have changed site. That state's energy includes this, on which the methods can differ much. With 2 HCOO, the Zr atom has sunk back towards the slab, which undoes part of the rebuilding. With 3 HCOO, 1 of the surface's own O has changed site. That state's energy includes this, on which the methods can differ much. With 3 HCOO, the Zr atom has moved 5.7 Å from its place in the rebuilt surface. The whole face can rebuild to a lower form. Its own record lists a doubt.", "r²SCAN+rVV10": -0.23, "HSE06-D3(BJ)": -0.29, "RPBE": -0.08, "ωB97M-V": -0.33}, {"member": "I", "note": "[Zr with 2 I] + HI → [Zr with 3 I] + HF. It starts from a rebuilt surface, 0.85 eV below the prepared one in r²SCAN+rVV10, in which the Zr atom has already come out onto the surface, 6.4 Å from its site, and has 6 F as neighbours. An O and an F have also traded sites 8 Å from that atom, which gives 0.2 eV of that gain. The whole face can rebuild to a lower form. Its own record lists a doubt.", "r²SCAN+rVV10": 0.36, "HSE06-D3(BJ)": 0.14, "rev-vdW-DF2": 0.38, "RPBE": 0.55, "ωB97M-V": 0.41}, {"member": "Me₂amd", "note": "[Zr with 2 Me₂amd] + H(Me₂amd) → [Zr with 3 Me₂amd] + HF. It starts from a rebuilt surface, 0.85 eV below the prepared one in r²SCAN+rVV10, in which the Zr atom has already come out onto the surface, 6.4 Å from its site, and has 6 F as neighbours. An O and an F have also traded sites 8 Å from that atom, which gives 0.2 eV of that gain. With 2 Me₂amd, 1 of the surface's own O has changed site. That state's energy includes this, on which the methods can differ much. With 3 Me₂amd, 1 of the surface's own O has changed site. That state's energy includes this, on which the methods can differ much. Me₂amd is N,N'-dimethylacetamidinate. The whole face can rebuild to a lower form. Its own record lists a doubt.", "r²SCAN+rVV10": 0.5, "HSE06-D3(BJ)": 0.49, "rev-vdW-DF2": 0.59, "RPBE": 2.04, "ωB97M-V": 0.35}, {"member": "NH₂", "note": "[Zr with 2 NH₂] + NH₃ → [Zr with 3 NH₂] + HF. It starts from a rebuilt surface, 0.85 eV below the prepared one in r²SCAN+rVV10, in which the Zr atom has already come out onto the surface, 6.4 Å from its site, and has 6 F as neighbours. An O and an F have also traded sites 8 Å from that atom, which gives 0.2 eV of that gain. With 2 NH₂, 1 of the surface's own O has changed site. That state's energy includes this, on which the methods can differ much. With 2 NH₂, the Zr atom has moved 6.4 Å from its place in the rebuilt surface. With 3 NH₂, 1 of the surface's own O has changed site. That state's energy includes this, on which the methods can differ much. With 3 NH₂, the Zr atom has moved 6.5 Å from its place in the rebuilt surface. The whole face can rebuild to a lower form. Its own record lists a doubt.", "r²SCAN+rVV10": 0.87, "HSE06-D3(BJ)": 0.75, "rev-vdW-DF2": 0.89, "RPBE": 1.31, "ωB97M-V": 0.73}, {"member": "NMe₂", "note": "[Zr with 2 NMe₂] + HNMe₂ → [Zr with 3 NMe₂] + HF. It starts from a rebuilt surface, 0.85 eV below the prepared one in r²SCAN+rVV10, in which the Zr atom has already come out onto the surface, 6.4 Å from its site, and has 6 F as neighbours. An O and an F have also traded sites 8 Å from that atom, which gives 0.2 eV of that gain. With 2 NMe₂, 1 of the surface's own O has changed site. That state's energy includes this, on which the methods can differ much. With 2 NMe₂, the Zr atom has sunk back towards the slab, which undoes part of the rebuilding. With 3 NMe₂, 1 of the surface's own O has changed site. That state's energy includes this, on which the methods can differ much. With 3 NMe₂, the Zr atom has moved 6.3 Å from its place in the rebuilt surface. NMe₂ is dimethylamide. The whole face can rebuild to a lower form. Its own record lists a doubt.", "r²SCAN+rVV10": 1.16, "HSE06-D3(BJ)": 1.24, "rev-vdW-DF2": 1.12, "ωB97M-V": 1.1}, {"member": "OCH₃", "note": "[Zr with 2 OCH₃] + CH₃OH → [Zr with 3 OCH₃] + HF. It starts from a rebuilt surface, 0.85 eV below the prepared one in r²SCAN+rVV10, in which the Zr atom has already come out onto the surface, 6.4 Å from its site, and has 6 F as neighbours. An O and an F have also traded sites 8 Å from that atom, which gives 0.2 eV of that gain. With 2 OCH₃, 1 of the surface's own O has changed site. That state's energy includes this, on which the methods can differ much. With 2 OCH₃, the Zr atom has sunk back towards the slab, which undoes part of the rebuilding. With 3 OCH₃, 1 of the surface's own O has changed site. That state's energy includes this, on which the methods can differ much. With 3 OCH₃, the Zr atom has sunk back towards the slab, which undoes part of the rebuilding. The whole face can rebuild to a lower form. Its own record lists a doubt.", "r²SCAN+rVV10": 0.26, "ωB97M-V": 0.18}, {"member": "OH", "note": "[Zr with 2 OH] + H₂O → [Zr with 3 OH] + HF. It starts from a rebuilt surface, 0.85 eV below the prepared one in r²SCAN+rVV10, in which the Zr atom has already come out onto the surface, 6.4 Å from its site, and has 6 F as neighbours. An O and an F have also traded sites 8 Å from that atom, which gives 0.2 eV of that gain. With 2 OH, 1 of the surface's own O has changed site. That state's energy includes this, on which the methods can differ much. With 2 OH, the Zr atom has sunk back towards the slab, which undoes part of the rebuilding. With 3 OH, 1 of the surface's own O has changed site. That state's energy includes this, on which the methods can differ much. With 3 OH, the Zr atom has sunk back towards the slab, which undoes part of the rebuilding. The whole face can rebuild to a lower form. Its own record lists a doubt.", "r²SCAN+rVV10": 0.18, "HSE06-D3(BJ)": 0.1, "rev-vdW-DF2": 0.16, "RPBE": 0.35, "ωB97M-V": 0.12}, {"member": "OiPr", "note": "[Zr with 2 OiPr] + iPrOH → [Zr with 3 OiPr] + HF. It starts from a rebuilt surface, 0.85 eV below the prepared one in r²SCAN+rVV10, in which the Zr atom has already come out onto the surface, 6.4 Å from its site, and has 6 F as neighbours. An O and an F have also traded sites 8 Å from that atom, which gives 0.2 eV of that gain. With 2 OiPr, 1 of the surface's own O has changed site. That state's energy includes this, on which the methods can differ much. With 2 OiPr, the Zr atom has moved 6.6 Å from its place in the rebuilt surface. With 3 OiPr, 1 of the surface's own O has changed site. That state's energy includes this, on which the methods can differ much. With 3 OiPr, the Zr atom has moved 6.6 Å from its place in the rebuilt surface. OiPr is isopropoxide. The whole face can rebuild to a lower form. Its own record lists a doubt.", "r²SCAN+rVV10": 0.1, "HSE06-D3(BJ)": 0.01, "rev-vdW-DF2": 0.08, "ωB97M-V": 0.05}, {"member": "SCH₃", "note": "[Zr with 2 SCH₃] + CH₃SH → [Zr with 3 SCH₃] + HF. It starts from a rebuilt surface, 0.85 eV below the prepared one in r²SCAN+rVV10, in which the Zr atom has already come out onto the surface, 6.4 Å from its site, and has 6 F as neighbours. An O and an F have also traded sites 8 Å from that atom, which gives 0.2 eV of that gain. With 2 SCH₃, 1 of the surface's own O has changed site. That state's energy includes this, on which the methods can differ much. With 2 SCH₃, the Zr atom has moved 6.6 Å from its place in the rebuilt surface. With 3 SCH₃, 1 of the surface's own O has changed site. That state's energy includes this, on which the methods can differ much. With 3 SCH₃, the Zr atom has moved 6.5 Å from its place in the rebuilt surface. By a learned potential, the surface with 3 SCH₃ on its Zr atom and 3 F fewer is metastable by about 0.2 eV. The whole face can rebuild to a lower form. Its own record lists a doubt.", "r²SCAN+rVV10": 0.8, "HSE06-D3(BJ)": 0.65, "rev-vdW-DF2": 0.78, "RPBE": 1.09}, {"member": "acac", "note": "[Zr with 2 acac] + Hacac → [Zr with 3 acac] + HF. It starts from a rebuilt surface, 0.85 eV below the prepared one in r²SCAN+rVV10, in which the Zr atom has already come out onto the surface, 6.4 Å from its site, and has 6 F as neighbours. An O and an F have also traded sites 8 Å from that atom, which gives 0.2 eV of that gain. With 2 acac, 1 of the surface's own O has changed site. That state's energy includes this, on which the methods can differ much. With 3 acac, 1 of the surface's own O has changed site. That state's energy includes this, on which the methods can differ much. With 3 acac, the Zr atom has moved 6.5 Å from its place in the rebuilt surface. acac is acetylacetonate. The whole face can rebuild to a lower form. Its own record lists a doubt.", "r²SCAN+rVV10": 0.07, "HSE06-D3(BJ)": -0.02, "rev-vdW-DF2": 0.14, "RPBE": 1.05, "ωB97M-V": -0.07}, {"member": "acnac", "note": "[Zr with 2 acnac] + Hacnac → [Zr with 3 acnac] + HF. It starts from a rebuilt surface, 0.85 eV below the prepared one in r²SCAN+rVV10, in which the Zr atom has already come out onto the surface, 6.4 Å from its site, and has 6 F as neighbours. An O and an F have also traded sites 8 Å from that atom, which gives 0.2 eV of that gain. With 2 acnac, 1 of the surface's own O has changed site. That state's energy includes this, on which the methods can differ much. With 3 acnac, 1 of the surface's own O has changed site. That state's energy includes this, on which the methods can differ much. acnac is 4-iminopent-2-en-2-olate. The whole face can rebuild to a lower form. Its own record lists a doubt.", "r²SCAN+rVV10": 0.67, "rev-vdW-DF2": 0.74, "RPBE": 2.01, "ωB97M-V": 0.45}, {"member": "dmae", "note": "[Zr with 2 dmae] + Hdmae → [Zr with 3 dmae] + HF. It starts from a rebuilt surface, 0.85 eV below the prepared one in r²SCAN+rVV10, in which the Zr atom has already come out onto the surface, 6.4 Å from its site, and has 6 F as neighbours. An O and an F have also traded sites 8 Å from that atom, which gives 0.2 eV of that gain. With 2 dmae, 1 of the surface's own O has changed site. That state's energy includes this, on which the methods can differ much. With 2 dmae, the Zr atom has moved 6.6 Å from its place in the rebuilt surface. With 3 dmae, 1 of the surface's own O has changed site. That state's energy includes this, on which the methods can differ much. With 3 dmae, the Zr atom has moved 6.6 Å from its place in the rebuilt surface. dmae is 2-dimethylaminoethoxide. The whole face can rebuild to a lower form. Its own record lists a doubt.", "r²SCAN+rVV10": 0.18, "HSE06-D3(BJ)": 0.05, "rev-vdW-DF2": 0.17, "RPBE": 1.05, "ωB97M-V": 0.08}, {"member": "hfac", "note": "[Zr with 2 hfac] + Hhfac → [Zr with 3 hfac] + HF. It starts from a rebuilt surface, 0.85 eV below the prepared one in r²SCAN+rVV10, in which the Zr atom has already come out onto the surface, 6.4 Å from its site, and has 6 F as neighbours. An O and an F have also traded sites 8 Å from that atom, which gives 0.2 eV of that gain. With 2 hfac, 1 of the surface's own O has changed site. That state's energy includes this, on which the methods can differ much. With 3 hfac, 1 of the surface's own O has changed site. That state's energy includes this, on which the methods can differ much. With 3 hfac, the Zr atom has moved 6.5 Å from its place in the rebuilt surface. hfac is hexafluoroacetylacetonate. The whole face can rebuild to a lower form. Its own record lists a doubt.", "r²SCAN+rVV10": -0.01, "HSE06-D3(BJ)": 0.23, "rev-vdW-DF2": 0.2, "RPBE": 1.26, "ωB97M-V": -0.02}, {"member": "tfac", "note": "[Zr with 2 tfac] + Htfac → [Zr with 3 tfac] + HF. It starts from a rebuilt surface, 0.85 eV below the prepared one in r²SCAN+rVV10, in which the Zr atom has already come out onto the surface, 6.4 Å from its site, and has 6 F as neighbours. An O and an F have also traded sites 8 Å from that atom, which gives 0.2 eV of that gain. With 2 tfac, 1 of the surface's own O has changed site. That state's energy includes this, on which the methods can differ much. With 3 tfac, 1 of the surface's own O has changed site. That state's energy includes this, on which the methods can differ much. With 3 tfac, the Zr atom has moved 6.6 Å from its place in the rebuilt surface. tfac is trifluoroacetylacetonate. The whole face can rebuild to a lower form. Its own record lists a doubt.", "r²SCAN+rVV10": 0.08, "HSE06-D3(BJ)": -0.02, "rev-vdW-DF2": 0.16, "RPBE": 0.97, "ωB97M-V": 0.0}]}, {"quantity": "the energy for the atom to leave with its ligands, in eV", "methods_and_checks": ["A model of a step in thermal atomic layer etching. Materials and reagents are varied systematically, so this pair needn't be a known or workable etch. Each value is the energy of its equation's right side less the left, so a large positive one is a very unfavourable step. What isn't in square brackets is a gas. Each gas is the one written molecule, though some would condense or form dimers, as those of Al and Ga do strongly. Plane-wave PAW DFT, with no zero-point terms. Learned potentials proposed the structures, r²SCAN+rVV10 converged them, and any other method is a single point on those. RPBE has no dispersion term, so can put a state that dispersion binds, as it does a large adsorbed molecule, far too high. This sort missed our check against the temperatures at which chlorosilanes and TiCl₄ begin to etch fluoride powders, which tests only an order. Over 17 cases, the energy of an atom's whole removal from one flat face in r²SCAN+rVV10 put 28 of 38 like pairs (74%) in the measured order, where the mark was 75% and chance gives 50%. Those cases rest on seven slabs, and no other ligand or sort of surface was tested. With two or more ligands on the atom, one search alone can miss a far lower form. "], "members": [{"member": "Br", "note": "[Zr with 3 Br] → [vacancy] + ZrFBr₃. It starts from a rebuilt surface, 0.85 eV below the prepared one in r²SCAN+rVV10, in which the Zr atom has already come out onto the surface, 6.4 Å from its site, and has 6 F as neighbours. An O and an F have also traded sites 8 Å from that atom, which gives 0.2 eV of that gain. The whole face can rebuild to a lower form. Its own record lists a doubt.", "r²SCAN+rVV10": 2.49, "HSE06-D3(BJ)": 2.48, "rev-vdW-DF2": 1.96, "RPBE": 0.51, "ωB97M-V": 2.58}, {"member": "CF₃COO", "note": "[Zr with 3 CF₃COO] → [vacancy] + ZrF(CF₃COO)₃. It starts from a rebuilt surface, 0.85 eV below the prepared one in r²SCAN+rVV10, in which the Zr atom has already come out onto the surface, 6.4 Å from its site, and has 6 F as neighbours. An O and an F have also traded sites 8 Å from that atom, which gives 0.2 eV of that gain. With 3 CF₃COO, 1 of the surface's own O has changed site. That state's energy includes this, on which the methods can differ much. With 3 CF₃COO, the Zr atom has moved 5.8 Å from its place in the rebuilt surface. The whole face can rebuild to a lower form. Its own record lists a doubt.", "r²SCAN+rVV10": 4.12, "HSE06-D3(BJ)": 3.92, "rev-vdW-DF2": 3.2, "RPBE": -0.05, "ωB97M-V": 4.36}, {"member": "CH₃", "note": "[Zr with 3 CH₃] → [vacancy] + ZrF(CH₃)₃. It starts from a rebuilt surface, 0.85 eV below the prepared one in r²SCAN+rVV10, in which the Zr atom has already come out onto the surface, 6.4 Å from its site, and has 6 F as neighbours. An O and an F have also traded sites 8 Å from that atom, which gives 0.2 eV of that gain. With 3 CH₃, a form with a ligand on a neighbouring atom may lie lower. With 3 CH₃, 1 of the surface's own O has changed site. That state's energy includes this, on which the methods can differ much. With 3 CH₃, the Zr atom has moved 6.4 Å from its place in the rebuilt surface. The whole face can rebuild to a lower form. Its own record lists a doubt.", "r²SCAN+rVV10": 2.59, "HSE06-D3(BJ)": 2.46, "rev-vdW-DF2": 1.9, "ωB97M-V": 2.73}, {"member": "CH₃COO", "note": "[Zr with 3 CH₃COO] → [vacancy] + ZrF(CH₃COO)₃. It starts from a rebuilt surface, 0.85 eV below the prepared one in r²SCAN+rVV10, in which the Zr atom has already come out onto the surface, 6.4 Å from its site, and has 6 F as neighbours. An O and an F have also traded sites 8 Å from that atom, which gives 0.2 eV of that gain. With 3 CH₃COO, 1 of the surface's own O has changed site. That state's energy includes this, on which the methods can differ much. With 3 CH₃COO, the Zr atom has moved 5.7 Å from its place in the rebuilt surface. The whole face can rebuild to a lower form. Its own record lists a doubt.", "r²SCAN+rVV10": 4.26, "HSE06-D3(BJ)": 4.2, "rev-vdW-DF2": 3.42, "RPBE": 0.22, "ωB97M-V": 4.54}, {"member": "Cl", "note": "[Zr with 3 Cl] → [vacancy] + ZrFCl₃. It starts from a rebuilt surface, 0.85 eV below the prepared one in r²SCAN+rVV10, in which the Zr atom has already come out onto the surface, 6.4 Å from its site, and has 6 F as neighbours. An O and an F have also traded sites 8 Å from that atom, which gives 0.2 eV of that gain. The whole face can rebuild to a lower form. Its own record lists a doubt.", "r²SCAN+rVV10": 2.51, "HSE06-D3(BJ)": 2.43, "RPBE": 0.59, "ωB97M-V": 2.6}, {"member": "C₂H₅", "note": "[Zr with 3 C₂H₅] → [vacancy] + ZrF(C₂H₅)₃. It starts from a rebuilt surface, 0.85 eV below the prepared one in r²SCAN+rVV10, in which the Zr atom has already come out onto the surface, 6.4 Å from its site, and has 6 F as neighbours. An O and an F have also traded sites 8 Å from that atom, which gives 0.2 eV of that gain. With 3 C₂H₅, a form with a ligand on a neighbouring atom may lie lower. With 3 C₂H₅, 1 of the surface's own O has changed site. That state's energy includes this, on which the methods can differ much. With 3 C₂H₅, the Zr atom has moved 6.4 Å from its place in the rebuilt surface. The whole face can rebuild to a lower form. Its own record lists a doubt.", "r²SCAN+rVV10": 3.04, "HSE06-D3(BJ)": 2.95, "rev-vdW-DF2": 2.33, "RPBE": -0.4, "ωB97M-V": 3.2}, {"member": "H", "note": "[Zr with 3 H] → [vacancy] + ZrH₃F. It starts from a rebuilt surface, 0.85 eV below the prepared one in r²SCAN+rVV10, in which the Zr atom has already come out onto the surface, 6.4 Å from its site, and has 6 F as neighbours. An O and an F have also traded sites 8 Å from that atom, which gives 0.2 eV of that gain. With 3 H, a form with a ligand on a neighbouring atom may lie lower. With 3 H, 1 H lies under the surface, and no way there was calculated. So that state's energy isn't that of binding on top. With 3 H, 2 of the surface's own O have changed site. That state's energy includes this, on which the methods can differ much. With 3 H, the Zr atom has sunk back towards the slab, which undoes part of the rebuilding. The whole face can rebuild to a lower form. Its own record lists a doubt.", "r²SCAN+rVV10": 3.81, "HSE06-D3(BJ)": 3.83, "rev-vdW-DF2": 3.24, "RPBE": 1.02, "ωB97M-V": 3.61}, {"member": "HCOO", "note": "[Zr with 3 HCOO] → [vacancy] + ZrF(HCOO)₃. It starts from a rebuilt surface, 0.85 eV below the prepared one in r²SCAN+rVV10, in which the Zr atom has already come out onto the surface, 6.4 Å from its site, and has 6 F as neighbours. An O and an F have also traded sites 8 Å from that atom, which gives 0.2 eV of that gain. With 3 HCOO, 1 of the surface's own O has changed site. That state's energy includes this, on which the methods can differ much. With 3 HCOO, the Zr atom has moved 5.7 Å from its place in the rebuilt surface. The whole face can rebuild to a lower form. Its own record lists a doubt.", "r²SCAN+rVV10": 4.0, "HSE06-D3(BJ)": 3.9, "rev-vdW-DF2": 3.2, "RPBE": 0.39, "ωB97M-V": 4.24}, {"member": "I", "note": "[Zr with 3 I] → [vacancy] + ZrFI₃. It starts from a rebuilt surface, 0.85 eV below the prepared one in r²SCAN+rVV10, in which the Zr atom has already come out onto the surface, 6.4 Å from its site, and has 6 F as neighbours. An O and an F have also traded sites 8 Å from that atom, which gives 0.2 eV of that gain. The whole face can rebuild to a lower form. Its own record lists a doubt.", "r²SCAN+rVV10": 2.49, "HSE06-D3(BJ)": 2.57, "rev-vdW-DF2": 1.96, "RPBE": 0.41, "ωB97M-V": 2.59}, {"member": "Me₂amd", "note": "[Zr with 3 Me₂amd] → [vacancy] + ZrF(Me₂amd)₃. It starts from a rebuilt surface, 0.85 eV below the prepared one in r²SCAN+rVV10, in which the Zr atom has already come out onto the surface, 6.4 Å from its site, and has 6 F as neighbours. An O and an F have also traded sites 8 Å from that atom, which gives 0.2 eV of that gain. With 3 Me₂amd, 1 of the surface's own O has changed site. That state's energy includes this, on which the methods can differ much. The whole face can rebuild to a lower form. Its own record lists a doubt.", "r²SCAN+rVV10": 3.95, "HSE06-D3(BJ)": 4.02, "rev-vdW-DF2": 3.13, "RPBE": -0.46, "ωB97M-V": 4.23}, {"member": "NH₂", "note": "[Zr with 3 NH₂] → [vacancy] + ZrF(NH₂)₃. It starts from a rebuilt surface, 0.85 eV below the prepared one in r²SCAN+rVV10, in which the Zr atom has already come out onto the surface, 6.4 Å from its site, and has 6 F as neighbours. An O and an F have also traded sites 8 Å from that atom, which gives 0.2 eV of that gain. With 3 NH₂, 1 of the surface's own O has changed site. That state's energy includes this, on which the methods can differ much. With 3 NH₂, the Zr atom has moved 6.5 Å from its place in the rebuilt surface. The whole face can rebuild to a lower form. Its own record lists a doubt.", "r²SCAN+rVV10": 4.16, "HSE06-D3(BJ)": 4.1, "rev-vdW-DF2": 3.39, "RPBE": 0.8, "ωB97M-V": 4.35}, {"member": "NMe₂", "note": "[Zr with 3 NMe₂] → [vacancy] + ZrF(NMe₂)₃. It starts from a rebuilt surface, 0.85 eV below the prepared one in r²SCAN+rVV10, in which the Zr atom has already come out onto the surface, 6.4 Å from its site, and has 6 F as neighbours. An O and an F have also traded sites 8 Å from that atom, which gives 0.2 eV of that gain. With 3 NMe₂, 1 of the surface's own O has changed site. That state's energy includes this, on which the methods can differ much. With 3 NMe₂, the Zr atom has moved 6.3 Å from its place in the rebuilt surface. The whole face can rebuild to a lower form. Its own record lists a doubt.", "r²SCAN+rVV10": 3.37, "HSE06-D3(BJ)": 3.21, "rev-vdW-DF2": 2.58, "ωB97M-V": 3.57}, {"member": "OCH₃", "note": "[Zr with 3 OCH₃] → [vacancy] + ZrF(OCH₃)₃. It starts from a rebuilt surface, 0.85 eV below the prepared one in r²SCAN+rVV10, in which the Zr atom has already come out onto the surface, 6.4 Å from its site, and has 6 F as neighbours. An O and an F have also traded sites 8 Å from that atom, which gives 0.2 eV of that gain. With 3 OCH₃, 1 of the surface's own O has changed site. That state's energy includes this, on which the methods can differ much. With 3 OCH₃, the Zr atom has sunk back towards the slab, which undoes part of the rebuilding. The whole face can rebuild to a lower form. Its own record lists a doubt.", "r²SCAN+rVV10": 3.9, "HSE06-D3(BJ)": 3.45, "rev-vdW-DF2": 2.76, "ωB97M-V": 4.02}, {"member": "OH", "note": "[Zr with 3 OH] → [vacancy] + ZrF(OH)₃. It starts from a rebuilt surface, 0.85 eV below the prepared one in r²SCAN+rVV10, in which the Zr atom has already come out onto the surface, 6.4 Å from its site, and has 6 F as neighbours. An O and an F have also traded sites 8 Å from that atom, which gives 0.2 eV of that gain. With 3 OH, 1 of the surface's own O has changed site. That state's energy includes this, on which the methods can differ much. With 3 OH, the Zr atom has sunk back towards the slab, which undoes part of the rebuilding. The whole face can rebuild to a lower form. Its own record lists a doubt.", "r²SCAN+rVV10": 4.0, "HSE06-D3(BJ)": 3.64, "rev-vdW-DF2": 2.93, "RPBE": -0.34, "ωB97M-V": 4.04}, {"member": "OiPr", "note": "[Zr with 3 OiPr] → [vacancy] + ZrF(OiPr)₃. It starts from a rebuilt surface, 0.85 eV below the prepared one in r²SCAN+rVV10, in which the Zr atom has already come out onto the surface, 6.4 Å from its site, and has 6 F as neighbours. An O and an F have also traded sites 8 Å from that atom, which gives 0.2 eV of that gain. With 3 OiPr, 1 of the surface's own O has changed site. That state's energy includes this, on which the methods can differ much. With 3 OiPr, the Zr atom has moved 6.6 Å from its place in the rebuilt surface. The whole face can rebuild to a lower form. Its own record lists a doubt.", "r²SCAN+rVV10": 4.12, "HSE06-D3(BJ)": 3.9, "rev-vdW-DF2": 3.21, "RPBE": -0.3, "ωB97M-V": 4.34}, {"member": "SCH₃", "note": "[Zr with 3 SCH₃] → [vacancy] + ZrF(SCH₃)₃. It starts from a rebuilt surface, 0.85 eV below the prepared one in r²SCAN+rVV10, in which the Zr atom has already come out onto the surface, 6.4 Å from its site, and has 6 F as neighbours. An O and an F have also traded sites 8 Å from that atom, which gives 0.2 eV of that gain. With 3 SCH₃, 1 of the surface's own O has changed site. That state's energy includes this, on which the methods can differ much. With 3 SCH₃, the Zr atom has moved 6.5 Å from its place in the rebuilt surface. By a learned potential, the surface with 3 SCH₃ on its Zr atom and 3 F fewer is metastable by about 0.2 eV. The whole face can rebuild to a lower form. Its own record lists a doubt.", "r²SCAN+rVV10": 3.5, "HSE06-D3(BJ)": 3.73, "rev-vdW-DF2": 2.89, "RPBE": 0.1, "ωB97M-V": 3.7}, {"member": "acac", "note": "[Zr with 3 acac] → [vacancy] + ZrF(acac)₃. It starts from a rebuilt surface, 0.85 eV below the prepared one in r²SCAN+rVV10, in which the Zr atom has already come out onto the surface, 6.4 Å from its site, and has 6 F as neighbours. An O and an F have also traded sites 8 Å from that atom, which gives 0.2 eV of that gain. With 3 acac, 1 of the surface's own O has changed site. That state's energy includes this, on which the methods can differ much. With 3 acac, the Zr atom has moved 6.5 Å from its place in the rebuilt surface. The whole face can rebuild to a lower form. Its own record lists a doubt.", "r²SCAN+rVV10": 3.93, "HSE06-D3(BJ)": 4.13, "rev-vdW-DF2": 3.2, "RPBE": -0.1, "ωB97M-V": 4.16}, {"member": "acnac", "note": "[Zr with 3 acnac] → [vacancy] + ZrF(acnac)₃. It starts from a rebuilt surface, 0.85 eV below the prepared one in r²SCAN+rVV10, in which the Zr atom has already come out onto the surface, 6.4 Å from its site, and has 6 F as neighbours. An O and an F have also traded sites 8 Å from that atom, which gives 0.2 eV of that gain. With 3 acnac, 1 of the surface's own O has changed site. That state's energy includes this, on which the methods can differ much. The whole face can rebuild to a lower form. Its own record lists a doubt.", "r²SCAN+rVV10": 3.83, "HSE06-D3(BJ)": 3.97, "ωB97M-V": 4.16}, {"member": "dmae", "note": "[Zr with 3 dmae] → [vacancy] + ZrF(dmae)₃. It starts from a rebuilt surface, 0.85 eV below the prepared one in r²SCAN+rVV10, in which the Zr atom has already come out onto the surface, 6.4 Å from its site, and has 6 F as neighbours. An O and an F have also traded sites 8 Å from that atom, which gives 0.2 eV of that gain. With 3 dmae, 1 of the surface's own O has changed site. That state's energy includes this, on which the methods can differ much. With 3 dmae, the Zr atom has moved 6.6 Å from its place in the rebuilt surface. The whole face can rebuild to a lower form. Its own record lists a doubt.", "r²SCAN+rVV10": 4.17, "HSE06-D3(BJ)": 4.19, "rev-vdW-DF2": 3.33, "RPBE": -0.43, "ωB97M-V": 4.52}, {"member": "hfac", "note": "[Zr with 3 hfac] → [vacancy] + ZrF(hfac)₃. It starts from a rebuilt surface, 0.85 eV below the prepared one in r²SCAN+rVV10, in which the Zr atom has already come out onto the surface, 6.4 Å from its site, and has 6 F as neighbours. An O and an F have also traded sites 8 Å from that atom, which gives 0.2 eV of that gain. With 3 hfac, 1 of the surface's own O has changed site. That state's energy includes this, on which the methods can differ much. With 3 hfac, the Zr atom has moved 6.5 Å from its place in the rebuilt surface. The whole face can rebuild to a lower form. Its own record lists a doubt.", "r²SCAN+rVV10": 3.29, "HSE06-D3(BJ)": 2.91, "rev-vdW-DF2": 2.3, "RPBE": -1.11, "ωB97M-V": 3.38}, {"member": "tfac", "note": "[Zr with 3 tfac] → [vacancy] + ZrF(tfac)₃. It starts from a rebuilt surface, 0.85 eV below the prepared one in r²SCAN+rVV10, in which the Zr atom has already come out onto the surface, 6.4 Å from its site, and has 6 F as neighbours. An O and an F have also traded sites 8 Å from that atom, which gives 0.2 eV of that gain. With 3 tfac, 1 of the surface's own O has changed site. That state's energy includes this, on which the methods can differ much. With 3 tfac, the Zr atom has moved 6.6 Å from its place in the rebuilt surface. The whole face can rebuild to a lower form. Its own record lists a doubt.", "r²SCAN+rVV10": 3.62, "HSE06-D3(BJ)": 3.68, "rev-vdW-DF2": 2.82, "RPBE": -0.39, "ωB97M-V": 3.8}]}, {"quantity": "the energy of the whole removal from this site, in eV", "methods_and_checks": ["A model of a step in thermal atomic layer etching. Materials and reagents are varied systematically, so this pair needn't be a known or workable etch. Each value is the energy of its equation's right side less the left, so a large positive one is a very unfavourable step. What isn't in square brackets is a gas. Each gas is the one written molecule, though some would condense or form dimers, as those of Al and Ga do strongly. Plane-wave PAW DFT, with no zero-point terms. Learned potentials proposed the structures, r²SCAN+rVV10 converged them, and any other method is a single point on those. RPBE has no dispersion term, so can put a state that dispersion binds, as it does a large adsorbed molecule, far too high. This sort missed our check against the temperatures at which chlorosilanes and TiCl₄ begin to etch fluoride powders, which tests only an order. Over 17 cases, the energy of an atom's whole removal from one flat face in r²SCAN+rVV10 put 28 of 38 like pairs (74%) in the measured order, where the mark was 75% and chance gives 50%. Those cases rest on seven slabs, and no other ligand or sort of surface was tested. With two or more ligands on the atom, one search alone can miss a far lower form. "], "members": [{"member": "Br", "note": "[surface] + 3 HBr → [vacancy] + ZrFBr₃ + 3 HF. It starts from a rebuilt surface, 0.85 eV below the prepared one in r²SCAN+rVV10, in which the Zr atom has already come out onto the surface, 6.4 Å from its site, and has 6 F as neighbours. An O and an F have also traded sites 8 Å from that atom, which gives 0.2 eV of that gain. The whole face can rebuild to a lower form. Its own record lists a doubt.", "r²SCAN+rVV10": 3.19, "HSE06-D3(BJ)": 2.8, "rev-vdW-DF2": 2.76, "RPBE": 1.59, "ωB97M-V": 3.35}, {"member": "CF₃COO", "note": "[surface] + 3 CF₃COOH → [vacancy] + ZrF(CF₃COO)₃ + 3 HF. It starts from a rebuilt surface, 0.85 eV below the prepared one in r²SCAN+rVV10, in which the Zr atom has already come out onto the surface, 6.4 Å from its site, and has 6 F as neighbours. An O and an F have also traded sites 8 Å from that atom, which gives 0.2 eV of that gain. The whole face can rebuild to a lower form. Its own record lists a doubt.", "r²SCAN+rVV10": 3.2, "HSE06-D3(BJ)": 3.11, "rev-vdW-DF2": 2.84, "RPBE": 2.22, "ωB97M-V": 3.23}, {"member": "CH₃", "note": "[surface] + 3 CH₄ → [vacancy] + ZrF(CH₃)₃ + 3 HF. It starts from a rebuilt surface, 0.85 eV below the prepared one in r²SCAN+rVV10, in which the Zr atom has already come out onto the surface, 6.4 Å from its site, and has 6 F as neighbours. An O and an F have also traded sites 8 Å from that atom, which gives 0.2 eV of that gain. The whole face can rebuild to a lower form. Its own record lists a doubt.", "r²SCAN+rVV10": 10.09, "HSE06-D3(BJ)": 9.53, "rev-vdW-DF2": 9.39, "RPBE": 8.14, "ωB97M-V": 9.99}, {"member": "CH₃COO", "note": "[surface] + 3 CH₃COOH → [vacancy] + ZrF(CH₃COO)₃ + 3 HF. It starts from a rebuilt surface, 0.85 eV below the prepared one in r²SCAN+rVV10, in which the Zr atom has already come out onto the surface, 6.4 Å from its site, and has 6 F as neighbours. An O and an F have also traded sites 8 Å from that atom, which gives 0.2 eV of that gain. The whole face can rebuild to a lower form. Its own record lists a doubt.", "r²SCAN+rVV10": 2.87, "HSE06-D3(BJ)": 2.76, "rev-vdW-DF2": 2.52, "RPBE": 1.94, "ωB97M-V": 2.88}, {"member": "Cl", "note": "[surface] + 3 HCl → [vacancy] + ZrFCl₃ + 3 HF. It starts from a rebuilt surface, 0.85 eV below the prepared one in r²SCAN+rVV10, in which the Zr atom has already come out onto the surface, 6.4 Å from its site, and has 6 F as neighbours. An O and an F have also traded sites 8 Å from that atom, which gives 0.2 eV of that gain. The whole face can rebuild to a lower form. Its own record lists a doubt.", "r²SCAN+rVV10": 3.25, "HSE06-D3(BJ)": 2.89, "RPBE": 1.61, "ωB97M-V": 3.36}, {"member": "C₂H₅", "note": "[surface] + 3 C₂H₆ → [vacancy] + ZrF(C₂H₅)₃ + 3 HF. It starts from a rebuilt surface, 0.85 eV below the prepared one in r²SCAN+rVV10, in which the Zr atom has already come out onto the surface, 6.4 Å from its site, and has 6 F as neighbours. An O and an F have also traded sites 8 Å from that atom, which gives 0.2 eV of that gain. The whole face can rebuild to a lower form. Its own record lists a doubt.", "r²SCAN+rVV10": 10.26, "HSE06-D3(BJ)": 9.74, "rev-vdW-DF2": 9.55, "RPBE": 8.57, "ωB97M-V": 10.22}, {"member": "H", "note": "[surface] + 3 H₂ → [vacancy] + ZrH₃F + 3 HF. It starts from a rebuilt surface, 0.85 eV below the prepared one in r²SCAN+rVV10, in which the Zr atom has already come out onto the surface, 6.4 Å from its site, and has 6 F as neighbours. An O and an F have also traded sites 8 Å from that atom, which gives 0.2 eV of that gain. The whole face can rebuild to a lower form. Its own record lists a doubt.", "r²SCAN+rVV10": 9.76, "HSE06-D3(BJ)": 9.01, "rev-vdW-DF2": 9.1, "RPBE": 7.57, "ωB97M-V": 9.42}, {"member": "HCOO", "note": "[surface] + 3 HCOOH → [vacancy] + ZrF(HCOO)₃ + 3 HF. It starts from a rebuilt surface, 0.85 eV below the prepared one in r²SCAN+rVV10, in which the Zr atom has already come out onto the surface, 6.4 Å from its site, and has 6 F as neighbours. An O and an F have also traded sites 8 Å from that atom, which gives 0.2 eV of that gain. The whole face can rebuild to a lower form. Its own record lists a doubt.", "r²SCAN+rVV10": 3.15, "rev-vdW-DF2": 2.82, "RPBE": 2.19, "ωB97M-V": 3.16}, {"member": "I", "note": "[surface] + 3 HI → [vacancy] + ZrFI₃ + 3 HF. It starts from a rebuilt surface, 0.85 eV below the prepared one in r²SCAN+rVV10, in which the Zr atom has already come out onto the surface, 6.4 Å from its site, and has 6 F as neighbours. An O and an F have also traded sites 8 Å from that atom, which gives 0.2 eV of that gain. The whole face can rebuild to a lower form. Its own record lists a doubt.", "r²SCAN+rVV10": 3.54, "HSE06-D3(BJ)": 3.08, "rev-vdW-DF2": 3.13, "RPBE": 1.96, "ωB97M-V": 3.76}, {"member": "Me₂amd", "note": "[surface] + 3 H(Me₂amd) → [vacancy] + ZrF(Me₂amd)₃ + 3 HF. It starts from a rebuilt surface, 0.85 eV below the prepared one in r²SCAN+rVV10, in which the Zr atom has already come out onto the surface, 6.4 Å from its site, and has 6 F as neighbours. An O and an F have also traded sites 8 Å from that atom, which gives 0.2 eV of that gain. The whole face can rebuild to a lower form. Its own record lists a doubt.", "r²SCAN+rVV10": 4.07, "HSE06-D3(BJ)": 3.76, "rev-vdW-DF2": 3.58, "RPBE": 3.5, "ωB97M-V": 4.0}, {"member": "NH₂", "note": "[surface] + 3 NH₃ → [vacancy] + ZrF(NH₂)₃ + 3 HF. It starts from a rebuilt surface, 0.85 eV below the prepared one in r²SCAN+rVV10, in which the Zr atom has already come out onto the surface, 6.4 Å from its site, and has 6 F as neighbours. An O and an F have also traded sites 8 Å from that atom, which gives 0.2 eV of that gain. The whole face can rebuild to a lower form. Its own record lists a doubt.", "r²SCAN+rVV10": 6.53, "HSE06-D3(BJ)": 6.1, "rev-vdW-DF2": 5.84, "RPBE": 4.75, "ωB97M-V": 6.45}, {"member": "NMe₂", "note": "[surface] + 3 HNMe₂ → [vacancy] + ZrF(NMe₂)₃ + 3 HF. It starts from a rebuilt surface, 0.85 eV below the prepared one in r²SCAN+rVV10, in which the Zr atom has already come out onto the surface, 6.4 Å from its site, and has 6 F as neighbours. An O and an F have also traded sites 8 Å from that atom, which gives 0.2 eV of that gain. The whole face can rebuild to a lower form. Its own record lists a doubt.", "r²SCAN+rVV10": 6.2, "HSE06-D3(BJ)": 5.82, "rev-vdW-DF2": 5.5, "RPBE": 4.73, "ωB97M-V": 6.28}, {"member": "OCH₃", "note": "[surface] + 3 CH₃OH → [vacancy] + ZrF(OCH₃)₃ + 3 HF. It starts from a rebuilt surface, 0.85 eV below the prepared one in r²SCAN+rVV10, in which the Zr atom has already come out onto the surface, 6.4 Å from its site, and has 6 F as neighbours. An O and an F have also traded sites 8 Å from that atom, which gives 0.2 eV of that gain. The whole face can rebuild to a lower form. Its own record lists a doubt.", "r²SCAN+rVV10": 4.01, "HSE06-D3(BJ)": 3.67, "rev-vdW-DF2": 3.36, "RPBE": 2.38, "ωB97M-V": 3.99}, {"member": "OH", "note": "[surface] + 3 H₂O → [vacancy] + ZrF(OH)₃ + 3 HF. It starts from a rebuilt surface, 0.85 eV below the prepared one in r²SCAN+rVV10, in which the Zr atom has already come out onto the surface, 6.4 Å from its site, and has 6 F as neighbours. An O and an F have also traded sites 8 Å from that atom, which gives 0.2 eV of that gain. The whole face can rebuild to a lower form. Its own record lists a doubt.", "r²SCAN+rVV10": 4.37, "HSE06-D3(BJ)": 4.05, "rev-vdW-DF2": 3.74, "RPBE": 2.69, "ωB97M-V": 4.3}, {"member": "OiPr", "note": "[surface] + 3 iPrOH → [vacancy] + ZrF(OiPr)₃ + 3 HF. It starts from a rebuilt surface, 0.85 eV below the prepared one in r²SCAN+rVV10, in which the Zr atom has already come out onto the surface, 6.4 Å from its site, and has 6 F as neighbours. An O and an F have also traded sites 8 Å from that atom, which gives 0.2 eV of that gain. The whole face can rebuild to a lower form. Its own record lists a doubt.", "r²SCAN+rVV10": 3.92, "HSE06-D3(BJ)": 3.52, "rev-vdW-DF2": 3.27, "RPBE": 2.46, "ωB97M-V": 3.87}, {"member": "SCH₃", "note": "[surface] + 3 CH₃SH → [vacancy] + ZrF(SCH₃)₃ + 3 HF. It starts from a rebuilt surface, 0.85 eV below the prepared one in r²SCAN+rVV10, in which the Zr atom has already come out onto the surface, 6.4 Å from its site, and has 6 F as neighbours. An O and an F have also traded sites 8 Å from that atom, which gives 0.2 eV of that gain. The whole face can rebuild to a lower form. Its own record lists a doubt.", "r²SCAN+rVV10": 5.33, "HSE06-D3(BJ)": 4.94, "rev-vdW-DF2": 4.79, "RPBE": 3.86, "ωB97M-V": 5.56}, {"member": "acac", "note": "[surface] + 3 Hacac → [vacancy] + ZrF(acac)₃ + 3 HF. It starts from a rebuilt surface, 0.85 eV below the prepared one in r²SCAN+rVV10, in which the Zr atom has already come out onto the surface, 6.4 Å from its site, and has 6 F as neighbours. An O and an F have also traded sites 8 Å from that atom, which gives 0.2 eV of that gain. The whole face can rebuild to a lower form. Its own record lists a doubt.", "r²SCAN+rVV10": 2.45, "HSE06-D3(BJ)": 2.33, "rev-vdW-DF2": 2.19, "RPBE": 1.95, "ωB97M-V": 2.29}, {"member": "acnac", "note": "[surface] + 3 Hacnac → [vacancy] + ZrF(acnac)₃ + 3 HF. It starts from a rebuilt surface, 0.85 eV below the prepared one in r²SCAN+rVV10, in which the Zr atom has already come out onto the surface, 6.4 Å from its site, and has 6 F as neighbours. An O and an F have also traded sites 8 Å from that atom, which gives 0.2 eV of that gain. The whole face can rebuild to a lower form. Its own record lists a doubt.", "r²SCAN+rVV10": 3.09, "HSE06-D3(BJ)": 2.88, "rev-vdW-DF2": 2.76, "RPBE": 2.55, "ωB97M-V": 2.96}, {"member": "dmae", "note": "[surface] + 3 Hdmae → [vacancy] + ZrF(dmae)₃ + 3 HF. It starts from a rebuilt surface, 0.85 eV below the prepared one in r²SCAN+rVV10, in which the Zr atom has already come out onto the surface, 6.4 Å from its site, and has 6 F as neighbours. An O and an F have also traded sites 8 Å from that atom, which gives 0.2 eV of that gain. The whole face can rebuild to a lower form. Its own record lists a doubt.", "r²SCAN+rVV10": 2.7, "HSE06-D3(BJ)": 2.64, "rev-vdW-DF2": 2.34, "RPBE": 2.69, "ωB97M-V": 2.63}, {"member": "hfac", "note": "[surface] + 3 Hhfac → [vacancy] + ZrF(hfac)₃ + 3 HF. It starts from a rebuilt surface, 0.85 eV below the prepared one in r²SCAN+rVV10, in which the Zr atom has already come out onto the surface, 6.4 Å from its site, and has 6 F as neighbours. An O and an F have also traded sites 8 Å from that atom, which gives 0.2 eV of that gain. The whole face can rebuild to a lower form. Its own record lists a doubt.", "r²SCAN+rVV10": 2.14, "HSE06-D3(BJ)": 2.09, "rev-vdW-DF2": 1.9, "RPBE": 1.78, "ωB97M-V": 2.07}, {"member": "tfac", "note": "[surface] + 3 Htfac → [vacancy] + ZrF(tfac)₃ + 3 HF. It starts from a rebuilt surface, 0.85 eV below the prepared one in r²SCAN+rVV10, in which the Zr atom has already come out onto the surface, 6.4 Å from its site, and has 6 F as neighbours. An O and an F have also traded sites 8 Å from that atom, which gives 0.2 eV of that gain. The whole face can rebuild to a lower form. Its own record lists a doubt.", "r²SCAN+rVV10": 2.32, "HSE06-D3(BJ)": 2.22, "rev-vdW-DF2": 2.08, "RPBE": 1.92, "ωB97M-V": 2.14}]}]}